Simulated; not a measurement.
{"formula": "CaInUCl6", "space_group": "P-31c", "property": "effective masses", "method": {"name": "r²SCAN+U without spin–orbit coupling or phonons, as the bare bands' conductivity masses, averaged over each edge's carriers at 300 K", "program": "The DFT code and BoltzTraP2 26.3.1"}, "notes": ["A carrier's mass is the harmonic mean over directions.", "The distance to the next band is the least at one k-point, among the states within 0.1 eV of the edge.", "A density-of-states mass is that of one band with both spins which would hold as many carriers.", "The moments are held in their order, which a real crystal may have lost at 300 K. Another order, even of nearly the same energy, can halve or double a heavy mass.", "Values are capped at 50 mₑ. A heavier mass is only rough, and the interpolation's noise can make it far too light.", "These masses can depend strongly on the U, and with the same U two codes differed by a quarter in one of our tests. Real carriers in such a crystal may hop as small polarons, which are left out.", "In reality an actinide's 5f bands are much changed by spin–orbit coupling and by correlation, which are left out, so the figures for any edge that is made of them are only a rough guide.", "The remaining notes are on the crystal's structure and ground state.", "The ground state's moments on uranium are the spins alone, without the orbital moments that spin–orbit coupling brings. The real moments on uranium, and their order, may be quite different, or they may vanish.", "In our tests on UO₂, CeO₂ and CeF₃, the gap in r²SCAN+U was about 1 to 3 eV too narrow (against the measured gaps in Chen and Kaltsoyannis, J. Phys. Chem. C 126, 11426, 2022; Lukens et al., Chemical Science, 2023; and Itoh et al., Journal of Luminescence, 2009).", "With spin–orbit coupling a gap in r²SCAN+U is usually too narrow, so it needn't be nearer the real one than the gap without.", "r²SCAN+U can choose the wrong magnetic order, or give one to a crystal that really has none."], "caution": "Some of these results are doubtful; see the notes after them.", "values": {"electron_mass_mₑ": 2.9, "electron_masses_by_direction_mₑ": {"in the ab plane": 2.7, "along c": 3.6}, "electron_density_of_states_mass_mₑ": 3.0, "effective_density_of_conduction_states_at_300_K_per_cm3": 1.3e+20, "conduction_bottom_at": "M", "distance_to_the_next_conduction_band_of_its_spin_eV": 0.0, "distance_to_the_conduction_bottom_of_the_other_spin_eV": 0.28, "hole_mass_mₑ": "over 50", "hole_masses_by_direction_mₑ": {"in the ab plane": "over 50", "along c": "over 50"}, "hole_density_of_states_mass_mₑ": 31, "effective_density_of_valence_states_at_300_K_per_cm3": 4.4e+21, "valence_top_at": "Γ", "distance_to_the_next_valence_band_of_its_spin_eV": 0.0, "distance_to_the_valence_top_of_the_other_spin_eV": 1.67}, "structure": {"cell": {"a": 7.248, "c": 13.23}, "sites": [["Ca", "2c", "1/3", "2/3", 0.25], ["In", "2b", 0, 0, 0], ["U", "2d", "2/3", "1/3", 0.25], ["Cl", "12i", 0.0037, 0.3706, 0.1344]], "relaxed_in": "r²SCAN+U (U = 1 eV on uranium)", "starting_structure": "a calculated one from the Alexandria database"}, "ground_state": {"method": "r²SCAN+U", "program": "dft", "energy_above_hull_meV_per_atom": 45, "magnetic_order": "ferromagnetic", "kind_of_order_is_decided_in_this_method": false}, "notes_on_the_results": {"notes": ["The valence band comes within 0.02 eV of its top at M too.", "Holes, whose edge lies at Γ: 450 mₑ in the ab plane and 160 along c, with a harmonic mean of 280. Their band comes within 0.02 eV of that edge at M, where the gap counts as direct. Their density-of-states mass, that of one band with both spins which would hold as many carriers as all their valleys do, is 31.3 mₑ. At the edge's own wavevector, the next band of its spin lies 0.03 eV lower. Among the states within 0.1 eV of the edge, that vertical distance falls to zero. The other spin's edge lies about 1.67 eV lower.", "The remaining notes are on the crystal's structure and ground state.", "The magnetic order is undecided, since the lowest states are too close to rank with confidence. The spins lie 7.2 Å or more apart and hardly couple, so they would be paramagnetic at all but the lowest temperatures.", "The gap depends on the order: in r²SCAN+U and on the same k-points, another state, with opposed spins and no net moment, has a gap that is 0.07 eV wider."], "on_the_method": {"known_error": "We have no test on magnets or on bands as narrow as its holes', whose masses depend strongly on the functional and the U, and whose real carriers often hop as small polarons."}}, "run_times": {"this_property": ["r²SCAN+U single point with band energies, 6 runs (18 atoms, 75 k-points, spin-polarised): from 36 s (bands at 1 k-point) to 11 min (bands at 320 k-points) on 16 vCPUs (Intel Xeon), summing to 19 min.", "BoltzTraP2, band interpolation and Boltzmann transport (18 atoms, 20 bands, 99 irreducible k-points): 6 s on 4 vCPUs (AMD EPYC).", "Together these used 5.2 vCPU-hours."]}}